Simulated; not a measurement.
{"material": "monolayer SnS₂ on VTe₂", "family": "contacts to monolayer semiconductors", "design": {"channel": "SnS2", "contact": "VTe2", "face": null}, "system": "monolayer SnS₂ on VTe₂", "channel": "SnS₂", "contact": "VTe₂", "contact_structure": "1T", "contact_face": "(0001)", "method": "One unstrained sheet on a slab of the contact, relaxed in r²SCAN+rVV10 by our DFT code, with 0.1 eV of Gaussian smearing, from a structure that the learned potential PET-MAD had chosen and relaxed. The free sheet's HSE06 band edges, with spin–orbit shifts from r²SCAN in VASP, are placed by the electrostatic potential at the sheet's innermost atoms. The values are the cells' weighted mean.", "check_against_measurements": {"summary": "Against published spectra of 18 monolayers on clean conductors (such as those of Bruix et al.), hole barriers were 0.20 eV off (root mean square, and 0.64 at worst), and the change from one channel to another 0.13 eV off, while three monolayer transistors' electron barriers (Xing et al. and Liu et al.) were 0.16 to 0.63 eV under the calculated ones. The change from one contact to another is much less sure: in those spectra it was 0.23 eV off, no better than predicting no change (0.20), and in devices, mostly of thicker flakes that were calculated as one sheet, it was 0.34 eV off against 0.42, a gain that rests on one laboratory's series, with only 5 of 14 large calculated changes measured at half their size or more. One more measured contact gave no result, as its relaxation didn't settle. A later comparison, with one spectrum each of MoSSe, WSSe, PtTe₂, phosphorene, arsenene and PbI₂ (such as that of Sakano et al.), was worse: their hole barriers were 0.38 eV off (0.73 for phosphorene), and a change of channel 0.41 eV, against 0.73 for predicting none. Beyond those, only the dichalcogenides of Mo and W, PtSe₂, InSe and GaSe were compared. The other properties, the metallic compounds and most of the other contacts weren't.", "properties": {"electron barrier": {"bar": "missed, with an error of 0.23 eV in a change of contact in spectra, against 0.20 for predicting no change, though it met the bar in devices and, over all the spectra, for a change of channel", "least_change_taken_as_resolved": "0.45 eV"}, "hole barrier": {"bar": "missed, with an error of 0.23 eV in a change of contact in spectra, against 0.20 for predicting no change, though it met the bar in devices and, over all the spectra, for a change of channel", "least_change_taken_as_resolved": "0.45 eV"}}, "failed": {"a barrier's change between two contacts, against spectra": "an error in a change of 0.23 eV, against a bar of 0.40 and 0.20 for predicting no change, though it beat that against devices"}}, "limits": "This is an ideal, clean and static contact to an undoped sheet, unlike a metal that is evaporated straight onto one. The free sheet's edges are moved rigidly, which leaves out the contact's screening of the gap and the mixing of their states. Barriers read from transistors can be far lower. Only pure Fe, Co and Ni have spin, and no charge density wave is looked for. The sheet can shift one thin slab's work function by up to about 0.3 eV.", "definitions": "The electron barrier is the sheet's conduction edge less the Fermi level, and the hole barrier the Fermi level less its valence edge. The spacing is between the two facing planes of atoms. The work of separation parts the two without letting either relax.", "free_sheet": {"structure": "1T", "lattice_A": [3.655, 3.655], "ionisation_energy_eV": 7.399, "electron_affinity_eV": 4.935}, "values": {"electron_barrier_eV": 0.258, "hole_barrier_eV": 2.205, "work_function_of_slab_underside_eV": 4.825, "vacuum_level_change_on_adding_sheet_eV": 0.375, "rigid_work_of_separation_J_per_m2": 0.276, "spacing_between_outer_planes_A": 3.396}, "cells": [{"contact_thickness": "2 layers", "contact_strains": [0.0186, 0.0186], "area_A2": 11.57, "weight": 0.535, "values": {"electron_barrier_eV": 0.25, "hole_barrier_eV": 2.213, "work_function_of_slab_underside_eV": 4.895, "vacuum_level_change_on_adding_sheet_eV": 0.296, "rigid_work_of_separation_J_per_m2": 0.3, "spacing_between_outer_planes_A": 3.226}, "largest_force_eV_per_A": 0.009, "structure_from_learned_potential": {"cell_A": [[3.655, 0.0, 0.0], [-1.828, 3.165, 0.0], [0.0, 0.0, 30.246]], "symbols": ["Sn", "S", "S", "Te", "V", "Te", "Te", "V", "Te"], "positions_A": [[1.795, 1.08, 21.786], [1.794, 3.192, 23.246], [3.621, 2.134, 20.304], [-0.039, 0.004, 17.129], [1.79, 1.054, 15.457], [-0.036, 2.113, 13.78], [0.0, 0.0, 10.358], [1.828, 1.055, 8.686], [0.0, 2.11, 7.0]]}, "structure_after_dft": {"cell_A": [[3.655, 0.0, 0.0], [-1.828, 3.165, 0.0], [0.0, 0.0, 30.246]], "symbols": ["Sn", "S", "S", "Te", "V", "Te", "Te", "V", "Te"], "positions_A": [[1.795, 1.076, 21.77], [1.795, 3.186, 23.236], [3.624, 2.131, 20.296], [-0.021, 0.007, 17.069], [1.807, 1.062, 15.38], [-0.02, 2.117, 13.714], [0.0, 0.0, 10.438], [1.828, 1.055, 8.776], [0.0, 2.11, 7.081]]}}, {"contact_thickness": "2 layers", "contact_strains": [-0.0214, -0.0214], "area_A2": 138.85, "weight": 0.465, "values": {"electron_barrier_eV": 0.268, "hole_barrier_eV": 2.196, "work_function_of_slab_underside_eV": 4.743, "vacuum_level_change_on_adding_sheet_eV": 0.465, "rigid_work_of_separation_J_per_m2": 0.247, "spacing_between_outer_planes_A": 3.591}, "largest_force_eV_per_A": 0.037, "structure_from_learned_potential": {"cell_A": [[-0.0, 12.662, 0.0], [-10.966, -6.331, 0.0], [0.0, 0.0, 31.199]], "symbols": ["Sn", "S", "S", "Sn", "S", "S", "Sn", "S", "S", "Sn", "S", "S", "Sn", "S", "S", "Sn", "S", "S", "Sn", "S", "S", "Sn", "S", "S", "Sn", "S", "S", "Sn", "S", "S", "Sn", "S", "S", "Sn", "S", "S", "Te", "Te", "Te", "Te", "Te", "Te", "Te", "Te", "Te", "Te", "Te", "Te", "Te", "V", "V", "V", "V", "V", "V", "V", "V", "V", "V", "V", "V", "V", "Te", "Te", "Te", "Te", "Te", "Te", "Te", "Te", "Te", "Te", "Te", "Te", "Te", "Te", "Te", "Te", "Te", "Te", "Te", "Te", "Te", "Te", "Te", "Te", "Te", "Te", "V", "V", "V", "V", "V", "V", "V", "V", "V", "V", "V", "V", "V", "Te", "Te", "Te", "Te", "Te", "Te", "Te", "Te", "Te", "Te", "Te", "Te", "Te"], "positions_A": [[-19.378, -2.208, 22.688], [-19.386, -0.113, 24.176], [-17.54, -1.134, 21.228], [-15.722, -2.203, 22.683], [-15.71, -0.104, 24.171], [-13.896, -1.139, 21.203], [-17.549, 0.961, 22.748], [-17.553, 3.078, 24.199], [-15.734, 2.03, 21.251], [-19.385, 4.124, 22.735], [-19.391, 6.251, 24.158], [-17.568, 5.169, 21.24], [-13.894, 0.966, 22.7], [-13.884, 3.077, 24.161], [-12.077, 2.022, 21.197], [-15.727, 4.131, 22.728], [-15.726, 6.254, 24.154], [-13.911, 5.183, 21.209], [-17.557, 7.293, 22.685], [-17.553, 9.4, 24.144], [-15.73, 8.35, 21.196], [-10.245, 0.961, 22.676], [-10.245, 3.067, 24.138], [-8.416, 2.01, 21.194], [-12.068, 4.128, 22.679], [-12.079, 6.231, 24.146], [-10.228, 5.182, 21.207], [-13.9, 7.292, 22.671], [-13.898, 9.4, 24.137], [-12.061, 8.335, 21.205], [-10.241, 7.286, 22.712], [-10.261, 9.399, 24.168], [-8.402, 8.338, 21.26], [-12.071, 10.455, 22.678], [-12.067, 12.568, 24.143], [-10.242, 11.494, 21.214], [-0.004, 0.01, 17.65], [-0.84, 3.417, 17.653], [-3.367, 0.967, 17.66], [-5.889, -1.475, 17.626], [-8.432, -3.888, 17.618], [-1.69, 6.805, 17.659], [-4.228, 4.374, 17.654], [-6.74, 1.941, 17.656], [-9.261, -0.487, 17.648], [-2.531, 10.211, 17.651], [-5.071, 7.777, 17.624], [-7.604, 5.361, 17.64], [-10.122, 2.92, 17.668], [-1.408, 1.464, 15.91], [-2.254, 4.861, 15.912], [-4.773, 2.42, 15.912], [-7.297, -0.003, 15.903], [-9.846, -2.426, 15.898], [-3.086, 8.259, 15.906], [-5.63, 5.82, 15.897], [-8.156, 3.395, 15.917], [-10.682, 0.969, 15.922], [-3.916, -0.982, 15.903], [-6.46, -3.419, 15.881], [-9.007, 6.814, 15.896], [-0.559, 10.706, 15.919], [-1.955, -0.491, 14.174], [-2.811, 2.918, 14.173], [-5.329, 0.48, 14.171], [-7.869, -1.945, 14.163], [-10.407, -4.379, 14.168], [-3.655, 6.318, 14.17], [-6.188, 3.878, 14.174], [-8.715, 1.456, 14.179], [-0.284, 5.362, 14.175], [-4.482, 9.731, 14.166], [-7.032, 7.292, 14.161], [-9.561, 4.859, 14.177], [-1.116, 8.76, 14.18], [0.0, 0.0, 10.477], [-0.844, 3.409, 10.477], [-3.374, 0.974, 10.477], [-5.905, -1.461, 10.477], [-8.435, -3.896, 10.477], [-1.687, 6.818, 10.477], [-4.218, 4.383, 10.477], [-6.748, 1.948, 10.477], [-9.279, -0.487, 10.477], [-2.53, 10.227, 10.477], [-5.061, 7.792, 10.477], [-7.592, 5.357, 10.477], [-10.122, 2.922, 10.477], [-1.406, 1.461, 8.739], [-2.249, 4.87, 8.739], [-4.78, 2.435, 8.739], [-7.31, 0.0, 8.739], [-9.841, -2.435, 8.739], [-3.093, 8.279, 8.739], [-5.623, 5.844, 8.739], [-8.154, 3.409, 8.739], [-10.684, 0.974, 8.739], [-3.936, -0.974, 8.739], [-6.467, -3.409, 8.739], [-8.997, 6.818, 8.739], [-0.562, 10.714, 8.739], [-1.968, -0.487, 7.0], [-2.812, 2.922, 7.0], [-5.342, 0.487, 7.0], [-7.873, -1.948, 7.0], [-10.403, -4.383, 7.0], [-3.655, 6.331, 7.0], [-6.186, 3.896, 7.0], [-8.716, 1.461, 7.0], [-0.281, 5.357, 7.0], [-4.499, 9.74, 7.0], [-7.029, 7.305, 7.0], [-9.56, 4.87, 7.0], [-1.125, 8.766, 7.0]]}, "structure_after_dft": {"cell_A": [[-0.0, 12.662, 0.0], [-10.966, -6.331, 0.0], [0.0, 0.0, 31.199]], "symbols": ["Sn", "S", "S", "Sn", "S", "S", "Sn", "S", "S", "Sn", "S", "S", "Sn", "S", "S", "Sn", "S", "S", "Sn", "S", "S", "Sn", "S", "S", "Sn", "S", "S", "Sn", "S", "S", "Sn", "S", "S", "Sn", "S", "S", "Te", "Te", "Te", "Te", "Te", "Te", "Te", "Te", "Te", "Te", "Te", "Te", "Te", "V", "V", "V", "V", "V", "V", "V", "V", "V", "V", "V", "V", "V", "Te", "Te", "Te", "Te", "Te", "Te", "Te", "Te", "Te", "Te", "Te", "Te", "Te", "Te", "Te", "Te", "Te", "Te", "Te", "Te", "Te", "Te", "Te", "Te", "Te", "Te", "V", "V", "V", "V", "V", "V", "V", "V", "V", "V", "V", "V", "V", "Te", "Te", "Te", "Te", "Te", "Te", "Te", "Te", "Te", "Te", "Te", "Te", "Te"], "positions_A": [[-19.378, -2.206, 22.627], [-19.383, -0.102, 24.099], [-17.537, -1.143, 21.164], [-15.721, -2.203, 22.624], [-15.713, -0.093, 24.097], [-13.895, -1.144, 21.144], [-17.549, 0.962, 22.65], [-17.551, 3.077, 24.107], [-15.727, 2.03, 21.166], [-19.384, 4.125, 22.642], [-19.386, 6.245, 24.09], [-17.569, 5.178, 21.16], [-13.894, 0.965, 22.622], [-13.89, 3.076, 24.088], [-12.07, 2.024, 21.14], [-15.726, 4.132, 22.634], [-15.727, 6.246, 24.085], [-13.905, 5.19, 21.145], [-17.556, 7.294, 22.616], [-17.553, 9.399, 24.086], [-15.729, 8.354, 21.139], [-10.245, 0.962, 22.619], [-10.244, 3.07, 24.086], [-8.419, 2.015, 21.142], [-12.069, 4.128, 22.616], [-12.072, 6.234, 24.082], [-10.229, 5.176, 21.147], [-13.898, 7.293, 22.61], [-13.895, 9.4, 24.082], [-12.065, 8.339, 21.143], [-10.241, 7.288, 22.627], [-10.25, 9.398, 24.094], [-8.406, 8.339, 21.172], [-12.071, 10.456, 22.619], [-12.069, 12.572, 24.084], [-10.25, 11.5, 21.154], [0.032, -0.011, 17.59], [-0.872, 3.441, 17.526], [-3.345, 0.976, 17.533], [-5.874, -1.423, 17.474], [-8.474, -3.895, 17.44], [-1.692, 6.862, 17.615], [-4.227, 4.346, 17.52], [-6.791, 1.923, 17.609], [-9.312, -0.443, 17.621], [-2.471, 10.233, 17.622], [-5.044, 7.757, 17.486], [-7.612, 5.302, 17.603], [-10.126, 2.923, 17.64], [-1.308, 1.412, 15.797], [-2.254, 5.03, 15.806], [-4.911, 2.341, 15.804], [-7.469, 0.069, 15.818], [-9.906, -2.255, 15.815], [-2.971, 8.364, 15.821], [-5.719, 5.731, 15.812], [-8.237, 3.333, 15.814], [-10.712, 1.075, 15.818], [-3.75, -1.018, 15.815], [-6.426, -3.393, 15.834], [-8.989, 6.632, 15.81], [-0.471, 10.67, 15.814], [-1.9, -0.488, 14.056], [-2.825, 2.933, 14.202], [-5.354, 0.412, 14.133], [-7.888, -1.925, 14.111], [-10.343, -4.353, 14.14], [-3.703, 6.373, 14.117], [-6.222, 3.837, 14.069], [-8.759, 1.468, 14.025], [-0.32, 5.421, 14.053], [-4.458, 9.743, 14.093], [-7.043, 7.285, 14.113], [-9.555, 4.823, 14.018], [-1.103, 8.788, 14.027], [0.0, 0.0, 10.618], [-0.844, 3.409, 10.618], [-3.374, 0.974, 10.618], [-5.905, -1.461, 10.618], [-8.435, -3.896, 10.618], [-1.687, 6.818, 10.618], [-4.218, 4.383, 10.618], [-6.748, 1.948, 10.618], [-9.279, -0.487, 10.618], [-2.53, 10.227, 10.618], [-5.061, 7.792, 10.618], [-7.592, 5.357, 10.618], [-10.122, 2.922, 10.618], [-1.406, 1.461, 8.896], [-2.249, 4.87, 8.896], [-4.78, 2.435, 8.896], [-7.31, 0.0, 8.896], [-9.841, -2.435, 8.896], [-3.093, 8.279, 8.896], [-5.623, 5.844, 8.896], [-8.154, 3.409, 8.896], [-10.684, 0.974, 8.896], [-3.936, -0.974, 8.896], [-6.467, -3.409, 8.896], [-8.997, 6.818, 8.896], [-0.562, 10.714, 8.896], [-1.968, -0.487, 7.152], [-2.812, 2.922, 7.152], [-5.342, 0.487, 7.152], [-7.873, -1.948, 7.152], [-10.403, -4.383, 7.152], [-3.655, 6.331, 7.152], [-6.186, 3.896, 7.152], [-8.716, 1.461, 7.152], [-0.281, 5.357, 7.152], [-4.499, 9.74, 7.152], [-7.029, 7.305, 7.152], [-9.56, 4.87, 7.152], [-1.125, 8.766, 7.152]]}}], "notes_on_the_results": {"notes": ["in the second cell, the contact's top layer has distorted, by up to 0.19 Å, as in a charge density wave that fits this cell or by the sheet's pull, while the slab's bottom was held flat, so the barriers and the step in the vacuum level include any change that this makes in the contact", "in the slab's own method the sheet's conduction edge lies at +0.03 eV from the Fermi level, so with 0.1 eV of smearing electrons enter that band and hold the Fermi level there; the electron barrier uses HSE06's edge with its spin–orbit shift, which lies at +0.23 eV from that one"]}, "run_times": ["starting structure from the learned potential PET-MAD, 2 runs (9 to 114 atoms): 15 to 38 s each on 16 vCPUs (AMD EPYC).", "r²SCAN+rVV10 relaxation in our DFT code (9 atoms): 30 s on 16 vCPUs (AMD EPYC).", "r²SCAN+rVV10 single point in our DFT code (9 atoms): 29 s on 16 vCPUs (Intel Xeon).", "r²SCAN+rVV10 single points on the whole and its two parts in our DFT code (9 atoms): 22 s on 16 vCPUs (AMD EPYC).", "r²SCAN+rVV10 relaxation in our DFT code (114 atoms): 1,915 s on 60 vCPUs (AMD EPYC).", "r²SCAN+rVV10 single point in our DFT code (114 atoms): 279 s on 60 vCPUs (AMD EPYC).", "r²SCAN+rVV10 single points on the whole and its two parts in our DFT code (114 atoms): 449 s on 60 vCPUs (AMD EPYC)."]}